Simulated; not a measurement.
{"kind": "the pinning of a ferroelectric domain wall by a point defect", "material": "ZrO₂", "phase": "the polar orthorhombic phase (Pca2₁), with its long axis a, its polar and spacer layers of oxygen stacked along b, and its polar axis c. Its non-polar parent is taken as the cubic fluorite", "condition": "on its own relaxed lattice", "wall": "180° wall on (100), with the tetragonal pattern kept and the polar layers in register", "domains": "B is A under the operation (−a,b,−c) about a cation's site of the cubic fluorite. The tetragonal pattern is the oxygen columns' alternating shift along a.", "route": "As the wall moves, each oxygen stays within its own tetrahedron of cations.", "defect": "Al in place of Zr, with a charge of −1", "site": "at (0, 0, 0) of the non-polar parent's cell", "method": "Plane-wave PAW DFT at 0 K, with no applied field and no zero-point energy, in our DFT code, whose builds are named with the runs below. The main method is r²SCAN+rVV10, on whose forces the structures were relaxed. The periodic cell has 192 sites and two walls, and is 42 Å long. Its vectors are held at the clean cell's, midway through a step. The defect repeats every 7.2 Å along the wall, one to 51 Å², and every energy is for that area. A uniform background balances its charge, with no correction. Its images make a charged sheet, whose field can attract a wall that is more polarisable than a domain. One wall was put at 6 places, 2.6 Å apart. At each, the defect began on its own site, wherever the switching had carried that, and its diffusion wasn't searched. Deep in a domain the defect lies 11.9 Å or more from either wall. Each time DFT relaxed it, the learned potential PET-MAD then relaxed 11 shaken copies, and DFT tried the lowest other forms that it found, and those from the wall's other places, if any. PET-MAD also relaxed up to 8 starts each time with one nearby oxygen moved by about 1 Å. DFT tried up to three low forms from those, and any like forms from the other places, short of a hop, which lowered none of the structures. A wall's stated distance leaves out any slide or lean of under a fifth of a step. At its lowest place, the host's moves and any empty site count from a clean cell whose wall lies only about there, which can shift them by 0.1 Å or more. A climbing elastic band joins each place to the next. It began on the clean wall's path, and on another too where PET-MAD found a lower one from other orders of the moving rows. Those bands passed a lower form, which was relaxed as a further place, without shaken copies. Its band was split there, and the parts were relaxed again. So no one barrier is given for the step through the defect. The values in r²SCAN, PBEsol, LDA and HSE06 are single points on the main method's structures, stretched to each one's own lattice, which tend to agree better than separate relaxations would. Our DFT code's energies are on a shifted 2×2×1 k-mesh, at a cutoff of 540 eV (510 in HSE06). Its search for lower electronic states was on for each of those points, which were closed shells, without spin.", "numerical_checks": "For 55 cases in AlN, GaN and ZnO, a cell of 1.5 or 2 times the area, with longer columns, changed 54 bindings by 0.012 eV on average (7% of their mean size, and 0.15 eV at most, though some under 0.04 eV rose by half or more), and one by 0.22 eV, or 46% (GaN's N vacancy with a charge of +3, which took another form in the wider cell). But the barrier through the defect, less the clean wall's, fell in 46 of the 47 that have one, on average by about 100% of its mean size, and in nine enough to change its sign. For three defects in PbTiO₃, at 2.25 times the area, those two changes were 27% and 87%. For six at HfO₂'s Pbca wall, at twice the area, they were 7% and 104%, and for a charged vacancy the second changed sign. At another of HfO₂'s (010) walls three bindings fell by 8 to 38%, most for a charged vacancy that had held the wall partway through a step. So barriers, and such bindings, hold only for the cell that is named. Other walls of fluorites, and the niobates, hadn't been compared so. In 16 cases VASP's bindings on the same structures differed by 4% on average. Three times as many shaken copies changed none of 15 defects in AlN, HfO₂ and PbTiO₃ by over 1 meV, but shakes can miss a lower form altogether. Only fluorites can have had such starts, and the method says if they did. ", "series": ["The 180° wall on (100), with the tetragonal pattern kept and the polar layers in register, moving so that each oxygen stays within its own tetrahedron of cations, in ZrO₂, on its own relaxed lattice, with a defect at (0, 0, 0) of the non-polar parent's cell, in a supercell of 192 sites, changing the defect", "The 180° wall on (100), with the tetragonal pattern kept and the polar layers in register, moving so that each oxygen stays within its own tetrahedron of cations, with Al in place of a cation, with a charge of −1, at (0, 0, 0) of the non-polar parent's cell, in a supercell of 192 sites, changing the crystal"], "lab_check": "No measured wall energy, barrier or binding energy was found for HfO₂ or ZrO₂, so these values are unchecked. Of the first twelve 180° walls calculated in Hf₀.₅Zr₀.₅O₂, the main method's lowest is the one that is locally Pbca, which is the one that has been imaged (PMC8814215). That is a weak test, since earlier calculations agree. A preprint's line scans find more La at two of HfO₂'s walls than in the domains (arXiv:2603.15041), and our mark, set beforehand, was that La paired with a vacancy binds by over 0.05 eV at more than half of the walls. It does so at four of the six that were calculated, one of them by only 0.07 eV, and the other two give no binding, since the vacancy hops. That too is weak, as it tests only a sign, and our rule for telling a hop was settled after those runs.", "doubts": ["A free wall's step shifts one domain by 0.6 Å against the other. The fixed cell hinders that, which favours places midway through a step.", "Some of these results are doubtful; see the notes after them."], "frame": "The wall lies in the xy plane, with the domain A above it and B below, and a step moves it upwards, so that B grows. From the non-polar parent, A's cations are shifted against its anions towards +x, and B's towards −x, and at a 90° wall both towards +z as well. A row is a line of atoms along x.", "meanings": "The binding energy is how far the lowest of the wall's places lies below the defect deep in the domain that it prefers. It's about zero or negative for a defect that repels the wall. The highest climb is the largest rise from any place to a later one as the wall passes, where steps beyond those calculated are taken to have the clean barrier.", "binding_energy_eV": {"r²SCAN+rVV10": 0.163, "r²SCAN": 0.127, "PBEsol": 0.096, "LDA": 0.205, "HSE06": 0.096}, "energy_deep_in_B_less_that_deep_in_A_eV": {"r²SCAN+rVV10": 0.011, "r²SCAN": 0.009, "PBEsol": 0.006, "LDA": 0.007, "HSE06": 0.008}, "clean_wall's_barrier_eV": {"r²SCAN+rVV10": 0.171, "r²SCAN": 0.182, "PBEsol": 0.198, "LDA": 0.186, "HSE06": 0.21}, "highest_climb_to_pass_the_defect_upwards_and_downwards_eV": {"r²SCAN+rVV10": [0.344, 0.333], "r²SCAN": [0.319, 0.309], "PBEsol": [0.301, 0.295], "LDA": [0.398, 0.391], "HSE06": [0.313, 0.306]}, "agreement": "The methods agree on the sign of the defect's binding energy to the wall, and span 53% of the largest value. The methods agree on the sign of the highest climb to pass the defect, in the harder direction, less the clean wall's barrier, and span 51% of the largest value.", "as_the_wall_passes": {"states": ["defect deep in A", "wall 6.6 Å below the defect", "top of band 1", "wall 3.9 Å below the defect", "top of band 2", "wall 1.3 Å below the defect", "top of band 3", "wall 0.3 Å below the defect", "top of band 4", "wall 1.3 Å above the defect", "top of band 5", "wall 3.9 Å above the defect", "top of band 6", "wall 6.6 Å above the defect", "defect deep in B"], "energies_eV": {"r²SCAN+rVV10": [0.0, -0.054, 0.11, -0.014, 0.095, -0.081, -0.024, -0.163, -0.023, -0.079, 0.095, -0.014, 0.109, -0.053, 0.011], "r²SCAN": [0.0, -0.051, 0.13, 0.002, 0.123, -0.058, -0.006, -0.127, -0.005, -0.057, 0.121, 0.001, 0.129, -0.051, 0.009], "PBEsol": [0.0, -0.046, 0.148, -0.002, 0.139, -0.063, 0.013, -0.096, 0.013, -0.064, 0.137, -0.002, 0.146, -0.047, 0.006], "LDA": [0.0, -0.047, 0.125, -0.024, 0.088, -0.097, -0.033, -0.205, -0.033, -0.097, 0.088, -0.023, 0.124, -0.047, 0.007], "HSE06": [0.0, -0.045, 0.167, 0.014, 0.164, -0.035, 0.017, -0.096, 0.017, -0.035, 0.162, 0.013, 0.165, -0.046, 0.008]}}, "in_r²SCAN+rVV10": {"clean_wall_energy_mJ_per_m2": 215, "single_domain": {"lattice_Å": {"a": 5.271, "b": 5.06, "c": 5.083}, "change_of_polarisation_as_the_wall_passes_by_Berry_phases_µC_per_cm2": 107.4}, "deep_in_A": {"Al in place of Zr": {"distances_to_the_nearest_counter_ions_Å": [1.89, 1.9, 2.0, 2.01, 2.04, 2.16, 2.82, 3.16], "Bader_charge": 2.59}, "furthest_move_of_a_host_atom": "O, by 0.29 Å"}, "deep_in_B": {"Al in place of Zr": {"distances_to_the_nearest_counter_ions_Å": [1.89, 1.9, 2.0, 2.01, 2.04, 2.16, 2.81, 3.16], "Bader_charge": 2.59}, "furthest_move_of_a_host_atom": "O, by 0.29 Å"}, "at_the_lowest_of_the_wall's_places": {"Al in place of Zr": {"distances_to_the_nearest_counter_ions_Å": [1.83, 1.83, 1.86, 1.86, 2.47, 2.47, 2.79, 2.79], "Bader_charge": 2.59}, "furthest_move_of_a_host_atom": "O, by 0.59 Å"}}, "from_the_last_filled_level_to_the_first_empty_one_on_the_k-mesh_deep_in_A_deep_in_B_and_at_the_lowest_place_eV": {"about": "The charged sheet bends the bands across this cell, which can narrow these by 1 eV or more, and in a squat cell its images can widen them. So they're neither the crystal's gap nor a lone defect's level.", "r²SCAN+rVV10": [3.69, 3.71, 3.76], "HSE06": [4.78, 4.8, 4.84], "with_the_walls_and_no_defect": {"r²SCAN+rVV10": 4.37, "HSE06": 5.52}}, "structure_in_r²SCAN+rVV10": {"about": "The atoms within 3.9 Å of the defect at the lowest of the wall's places, in Å from it.", "atoms": ["Al 0.000 0.000 0.000", "O 1.179 -1.118 -0.838", "O -1.180 -1.118 0.837", "O 1.175 0.974 1.057", "O -1.175 0.979 -1.054", "O 1.354 1.386 -1.527", "O -1.354 1.384 1.530", "O -1.448 -1.611 -1.750", "O 1.449 -1.616 1.750", "Zr -2.341 -0.147 2.426", "Zr 2.343 -0.141 -2.426", "Zr 0.129 2.255 2.656", "Zr -0.127 2.262 -2.655", "Zr 2.556 2.463 -0.020", "Zr -2.557 2.461 0.022", "Zr 2.525 -2.599 0.022", "Zr -2.527 -2.598 -0.020", "Zr -2.666 -0.146 -2.461", "Zr 2.668 -0.152 2.462", "Zr -0.140 -2.795 -2.702", "Zr 0.143 -2.803 2.704"]}, "notes_on_the_results": {"doubts": ["The clean barrier in this cell is 16% below that of the same wall in its narrowest cell, for equal areas.", "At its lowest place the wall is partway through a step. Holding it there costs more for a larger area, so the binding depends on the defects' spacing."]}, "run_times": ["r²SCAN+rVV10 relaxation of the unit cell in our DFT code, with starts or steps proposed by the learned potential PET-MAD, and its Berry phases (12 atoms): 42 s on 8 vCPUs (AMD EPYC).", "r²SCAN+rVV10 relaxations and elastic bands of a clean wall in our DFT code, with starts or steps proposed by the learned potential PET-MAD and a rough term for long-range fields (96 atoms): 1,447 s on 16 vCPUs (Intel Xeon).", "r²SCAN+rVV10 single points in our DFT code, with a search for lower electronic states, 3 runs (96 to 192 atoms): 951 to 3,290 s each on 16 vCPUs (AMD EPYC, Intel Xeon).", "r²SCAN+rVV10 relaxations and elastic bands of the clean wall in the defect's cell, in our DFT code, with starts or steps proposed by the learned potential PET-MAD (192 atoms): 2,774 s on 32 vCPUs (Intel Xeon).", "r²SCAN+rVV10 relaxations of the defect with the wall at one place, in our DFT code, with starts or steps proposed by the learned potential PET-MAD, 9 runs (192 atoms): 126 to 484 s each on 16 vCPUs (AMD EPYC, Intel Xeon).", "r²SCAN+rVV10 relaxations in our DFT code, where the defect's forms at the wall's places differed, from each other's, 2 runs (192 atoms): 6 to 842 s each on 16 vCPUs (AMD EPYC, Intel Xeon).", "a search by the learned potential PET-MAD for forms of the defect with one anion moved far, and r²SCAN+rVV10 relaxations in our DFT code of any low ones, 8 runs: 75 to 215 s each on 16 vCPUs (AMD EPYC, Intel Xeon).", "r²SCAN+rVV10 elastic bands of one step of the wall, in our DFT code, with starts or steps proposed by the learned potential PET-MAD, 5 runs (192 atoms): 1,049 to 2,045 s each on 16 vCPUs (AMD EPYC, Intel Xeon).", "r²SCAN+rVV10 elastic band in our DFT code, repeated with more images, with starts or steps proposed by the learned potential PET-MAD, 2 runs (192 atoms): 819 to 869 s each on 16 vCPUs (AMD EPYC).", "r²SCAN relaxation of the unit cell in our DFT code, with starts or steps proposed by the learned potential PET-MAD, and its Berry phases (12 atoms): 49 s on 8 vCPUs (AMD EPYC).", "r²SCAN single points in our DFT code, with a search for lower electronic states, 2 runs (192 atoms): 1,492 to 3,275 s each on 16 vCPUs (Intel Xeon).", "PBEsol relaxation of the unit cell in our DFT code, with starts or steps proposed by the learned potential PET-MAD, and its Berry phases (12 atoms): 51 s on 8 vCPUs (AMD EPYC).", "PBEsol single points in our DFT code, with a search for lower electronic states, 2 runs (192 atoms): 254 to 1,117 s each on 16 vCPUs (Intel Xeon).", "LDA relaxation of the unit cell in our DFT code, with starts or steps proposed by the learned potential PET-MAD, and its Berry phases (12 atoms): 42 s on 8 vCPUs (AMD EPYC).", "LDA single points in our DFT code, with a search for lower electronic states, 2 runs (192 atoms): 853 to 1,663 s each on 16 vCPUs (Intel Xeon).", "HSE06 relaxation of the unit cell in our DFT code, with starts or steps proposed by the learned potential PET-MAD (12 atoms): 51 s on 8 vCPUs (AMD EPYC).", "HSE06 single points in our DFT code, with a search for lower electronic states (192 atoms): 2,935 s on 32 vCPUs (AMD EPYC).", "HSE06 single points in our DFT code, with a search for lower electronic states (192 atoms): 272 s on one H100."]}